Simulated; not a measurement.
{"formula": "Ba2PbCeO6", "space_group": "R-3", "property": "orbital make-up of the electronic states", "method": {"name": "r²SCAN, with Löwdin's projections of the states", "program": "our DFT code", "known_error": "In our tests on 61 crystals, our DFT code and VASP agreed within 0.05 eV on a centre and 1 point on a share nine times in ten, but another choice of orbitals often changes a share by 10 to 60% of itself, and typically moves a centre by 0.1 eV, or by 0.3 for an early metal's d and 0.7 for a metal's p."}, "notes": ["Our DFT code projects the states on free atoms' orbitals, made orthogonal by Löwdin's method, and our own script averages over energy, so counts and shares are approximate.", "A shell's centre is the mean energy of the middle 80% of its filled states, over all its element's atoms, and its marks are the means around their 10% and 90% points. Its count includes its share of the bonds, so a formally empty shell has one too.", "What a shell has below the lowest energy that is counted, as in the 2s bands of N, O and F, is left out, so its count can be short.", "Energies are from the valence-band top, and states are counted down to −12 eV, or −17 for Ba 5p and Pb 6s. A shell may have gaps between its marks, so its centre is a mean and needn't be a level. Weight in a distant band can pull a mark far out, and the centre too.", "The shares of the highest filled and the lowest empty state are means over any states that are degenerate with them. Those within 0.3 eV can differ, since a flatter band nearby can outweigh that state.", "The rest of the states lies in shells that aren't named, such as most elements' outer s, or in no orbital, as between the atoms. Most metals' empty p shells aren't projected on, so their neighbours' counts and shares take in part of that weight.", "The empty d shell of Ba is projected on for the shares, and not for the counts.", "The d shells of Ba and Ce are wide enough to take in part of the neighbours' states, so their weight in the filled states can be too high.", "These states are calculated without spin–orbit coupling, which would split Ba 5p, Ce 4f and Pb 6p.", "The remaining notes are on the crystal's structure and ground state.", "The gap in r²SCAN is typically 20 to 30% too narrow, by our tests.", "With spin–orbit coupling a gap in r²SCAN is usually too narrow, so it needn't be nearer the real one than the gap without."], "caution": "The crystal's structure or ground state is in some doubt; see the notes after the results.", "structure": {"cell": {"a": 6.175, "c": 14.948}, "sites": [["Ba", "6c", 0, 0, 0.249], ["Pb", "3a", 0, 0, 0], ["Ce", "3b", 0, 0, 0.5], ["O", "18f", 0.0046, 0.447, 0.7496]], "relaxed_in": "r²SCAN", "starting_structure": "a calculated one from the Materials Project"}, "values": {"filled_shells": {"Ba 5p": {"electrons_per_atom": 5.9, "centre_eV": -10.73, "lower_mark_eV": -10.9, "upper_mark_eV": -10.3}, "Pb 6s": {"electrons_per_atom": 1.0, "centre_eV": -6.41, "lower_mark_eV": -9.1, "upper_mark_eV": -5.9}, "Pb 6p": {"electrons_per_atom": 0.9, "centre_eV": -2.97, "lower_mark_eV": -4.0, "upper_mark_eV": -1.8}, "Ce 5d": {"electrons_per_atom": 1.6, "centre_eV": -2.29, "lower_mark_eV": -5.4, "upper_mark_eV": -1.3}, "Ce 4f": {"electrons_per_atom": 0.9, "centre_eV": -1.04, "lower_mark_eV": -2.3, "upper_mark_eV": -0.3}, "O 2p": {"electrons_per_atom": 5.0, "centre_eV": -1.42, "lower_mark_eV": -3.3, "upper_mark_eV": -0.4}}, "shares_within_0.3_eV_of_the_valence_band_top_percent": {"O 2p": 87, "Ce 4f": 5, "Ba 5d": 1, "the rest": 7}, "shares_within_0.3_eV_of_the_conduction_band_bottom_percent": {"Ce 4f": 86, "Pb 6s": 6, "O 2p": 5, "Ce 5d": 1, "the rest": 2}, "shares_of_the_highest_filled_state_percent": {"O 2p": 82, "Ce 4f": 8, "Ba 5d": 1, "the rest": 9}, "shares_of_the_lowest_empty_state_percent": {"Ce 4f": 84, "Pb 6s": 7, "O 2p": 6, "the rest": 3}}, "ground_state": {"method": "r²SCAN", "program": "our DFT code", "energy_above_hull_meV_per_atom": 0, "magnetic_order": "none"}, "notes_on_the_results": {"notes": ["The highest energy at which Ba 5p holds most of the states is −10.58 eV, and the next band begins 3.65 eV above that.", "The remaining notes are on the crystal's structure and ground state.", "Learned potentials relaxed some other structures of this formula and put them higher, and DFT didn't calculate them, so one may still be lower."]}, "run_times": {"this_property": ["Our DFT code, r²SCAN single point with density of states, 2 runs (10 atoms, 5×5×5 k-mesh, 11×11×11 k-mesh for the density of states): 11 to 31 s each on 16 vCPUs.", "Of these, the runs added for the analysis of the shells (methods run: r²SCAN) used 8.3 vCPU-minutes.", "Of these, the runs added for the analysis of the band edges (methods run: r²SCAN) used 2.9 vCPU-minutes.", "A calculation may also rest on runs that weren't added for it."]}}